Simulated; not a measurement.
{"formula": "Sb3O4F", "space_group": "P2/c", "property": "Bader charges", "method": {"name": "r²SCAN, with Bader's analysis of the density", "program": "our DFT code", "known_error": "In our tests on over 100 crystals, our DFT code's and VASP's mean charges of an element differed by 0.01 e in the median, and by about 0.3 e at most, in perchlorates, where our DFT code's match a calculation with all the electrons."}, "notes": ["A Bader charge is not an oxidation state: in a salt it's usually smaller, and in an alloy it also counts how the atoms share the space.", "Our own script averages the atoms' charges, and gives any maximum of the density on a bond between two like atoms of a non-metal or metalloid to those atoms.", "The values leave out spin–orbit coupling.", "The remaining notes are on the crystal's structure and ground state.", "The gap in r²SCAN is typically 20 to 30% too narrow, by our tests."], "caution": "The crystal's structure or ground state is in some doubt; see the notes after the results.", "structure": {"cell": {"a": 9.475, "b": 5.047, "c": 5.517, "beta": 89.67}, "sites": [["Sb", "2e", 0, 0.1892, 0.25], ["Sb", "4g", 0.3145, 0.2779, 0.6532], ["O", "4g", 0.1177, 0.095, 0.5862], ["O", "4g", 0.2397, 0.4344, 0.9533], ["F", "2f", 0.5, 0.4359, 0.25]], "relaxed_in": "r²SCAN", "starting_structure": "a calculated one from the Materials Project"}, "values": {"mean_charges_e": {"Sb": 2.0, "O": -1.29, "F": -0.81}, "mean_basin_volumes_Å3": {"Sb": 20.4, "O": 14.1, "F": 14.5}}, "ground_state": {"method": "r²SCAN", "program": "our DFT code", "energy_above_hull_meV_per_atom": 15, "magnetic_order": "none"}, "notes_on_the_results": {"notes": ["The remaining notes are on the crystal's structure and ground state.", "Learned potentials relaxed some other structures of this formula and put them higher, and DFT didn't calculate them, so one may still be lower."]}, "run_times": {"this_property": ["Our DFT code, r²SCAN single point with Bader charges (16 atoms, 150 k-points): 12 s on 16 vCPUs (AMD EPYC)."]}}